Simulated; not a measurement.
{"formula": "Sr5NbN5", "space_group": "Pbcm", "property": "spin–orbit splittings at the band edges", "method": {"name": "r²SCAN with spin–orbit coupling", "program": "dft", "known_error": "In our tests on 11 semiconductors with no atom heavier than tellurium, r²SCAN's split-off energies were typically 5% under the measured ones (in Carrier and Wei, arXiv:cond-mat/0403409), while its gaps are usually too narrow, and its spin splittings have had only one test against measurement (Sakano et al., arXiv:1205.3005)."}, "notes": ["The bands, and so the gap, were made self-consistent with spin–orbit coupling, with no atom moved.", "The crystal has an inversion, which with time reversal keeps every level twofold, so no band's spins are split.", "Coordinates of k are in the reciprocal axes of the conventional cell.", "The remaining notes are on the crystal's structure and ground state.", "The gap in r²SCAN is typically 20 to 30% too narrow, by our tests."], "values": {"r²SCAN_gap_without_the_coupling_eV": 1.52, "r²SCAN_gap_with_the_coupling_eV": 1.52, "valence_top_at": "zone-boundary point k = (0.5, 0, 0)", "conduction_bottom_at": "Γ", "valence_spin_splitting_meV": 0, "valence_spin_splitting_coefficient_α_eV_Å": 0, "conduction_spin_splitting_meV": 0, "conduction_spin_splitting_coefficient_α_eV_Å": 0}, "structure": {"cell": {"a": 6.456, "b": 17.898, "c": 7.289}, "sites": [["Sr", "4c", 0.0412, 0.25, 0], ["Sr", "4d", 0.1855, 0.0805, 0.25], ["Sr", "4d", 0.495, 0.735, 0.25], ["Sr", "8e", 0.2913, 0.5753, 0.0065], ["Nb", "4d", 0.2783, 0.4069, 0.25], ["N", "4d", -0.0034, 0.4482, 0.25], ["N", "4d", 0.1423, 0.6761, 0.25], ["N", "4d", 0.4746, 0.489, 0.25], ["N", "8e", 0.352, 0.1539, 0.5317]], "relaxed_in": "r²SCAN", "starting_structure": "a measured one from the Crystallography Open Database"}, "ground_state": {"method": "r²SCAN", "program": "dft", "energy_above_hull_meV_per_atom": 0, "magnetic_order": "none"}, "notes_on_the_results": {"notes": ["Without the coupling, neither edge is a threefold level that lies clear of the other bands, so no split-off energy is given."]}, "run_times": {"this_property": ["r²SCAN+SOC single point with band energies (44 atoms, 12 k-points, with a search for the band edges over many further k-points): 56 s on 16 vCPUs (AMD EPYC)."]}}